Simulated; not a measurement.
{"formula": "PbZrO3", "space_group": "Pba2", "property": "Bader charges", "method": {"name": "r²SCAN, with Bader's analysis of the density", "program": "our DFT code", "known_error": "In our tests on over 100 crystals, our DFT code's and VASP's mean charges of an element differed by 0.01 e in the median, and by about 0.3 e at most, in perchlorates, where our DFT code's match a calculation with all the electrons."}, "notes": ["A Bader charge is not an oxidation state: in a salt it's usually smaller, and in an alloy it also counts how the atoms share the space.", "Our own script averages the atoms' charges, and gives any maximum of the density on a bond between two like atoms of a non-metal or metalloid to those atoms.", "The values leave out spin–orbit coupling.", "The remaining notes are on the crystal's structure and ground state.", "The gap in r²SCAN is typically 20 to 30% too narrow, by our tests.", "With spin–orbit coupling a gap in r²SCAN is usually too narrow, so it needn't be nearer the real one than the gap without."], "structure": {"cell": {"a": 5.948, "b": 11.8, "c": 4.185}, "sites": [["Pb", "4c", 0.1912, 0.1344, 0], ["Zr", "4c", 0.2386, 0.3781, 0.4515], ["O", "2a", 0, 0, 0.3893], ["O", "2b", 0, 0.5, 0.4171], ["O", "4c", 0.0307, 0.2394, 0.4129], ["O", "4c", 0.2162, 0.8655, 0.9325]], "relaxed_in": "r²SCAN", "starting_structure": "a calculated one from the Materials Project"}, "values": {"mean_charges_e": {"Pb": 1.37, "Zr": 2.66, "O": -1.34}, "mean_basin_volumes_Å3": {"Pb": 21.7, "Zr": 10.1, "O": 13.9}}, "ground_state": {"method": "r²SCAN", "program": "our DFT code", "energy_above_hull_meV_per_atom": 37, "magnetic_order": "none"}, "notes_on_the_results": {"notes": ["The remaining notes are on the crystal's structure and ground state.", "The crystal's relaxation began in space group Pba2 with 40 atoms in the primitive cell, and ended within 0.03 Å of a smaller cell in that group."]}, "run_times": {"this_property": ["Our DFT code, r²SCAN single point with Bader charges (20 atoms, 140 k-points): 56 s on 4 vCPUs (AMD EPYC)."]}}